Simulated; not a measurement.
{"formula": "Zr4Ru3Pd", "space_group": "Pmmm", "property": "relaxed structure and formation energy", "method": {"name": "r²SCAN", "program": "dft", "known_error": "On alloys and other crystals with few anions or none in our tests, it missed measured formation enthalpies by 0.05 eV per atom and volumes by 1.5% on average. Its competing phases and elements may have used any of our builds. Put on one zero, their energies agreed within 0.13 meV per atom in nine of ten, but about one magnetic run in fifty ended in another state."}, "notes": ["A learned potential took the relaxation's first steps, and DFT finished it. No distortion of lower symmetry was looked for, except any that an order of spins or orbitals brings, so the crystal may be unstable against one.", "The hull is built from a list of measured and predicted phases of these elements, in the same method. Most of those were relaxed by a learned potential and then loosely by DFT, which in a few left the potential's cell as it was.", "In our tests the cohesive energies of 22 transition metals missed by 0.4 eV per atom on average, and a compound carries its elements' errors in proportion.", "The states at the Fermi level are averaged over about 0.1 eV.", "A label such as Zr1 counts that element's sites, in the structure's order.", "Our list of phases has no other structure of this formula, so none was compared."], "values": {"formation_energy_eV_per_atom": -0.66, "energy_above_hull_meV_per_atom": 49, "cohesive_energy_eV_per_atom": 6.38, "band_gap_eV": 0.0, "states_at_fermi_level_per_eV_per_atom": 0.63, "unenhanced_sommerfeld_coefficient_mJ_per_K2_per_mol_of_atoms": 1.49, "density_g_per_cm3": 9.13, "volume_Å3_per_atom": 17.61, "magnetic_order": "none", "dimensions_of_bonding": 3, "is_polar": false, "nearest_neighbours_Å": {"Zr–Ru": 2.79, "Zr–Pd": 2.84}, "neighbours": {"Zr1": "8 Ru (4 at 2.82 and 4 at 2.84 Å) and 6 Zr at 3.25 Å", "Zr2": "4 Pd at 2.84 Å, 4 Ru at 2.84 Å and 6 Zr (2 at 3.25 and 4 at 3.33 Å)", "Zr3": "6 Ru (2 at 2.79 and 4 at 2.84 Å), 2 Pd at 2.88 Å and 6 Zr (4 at 3.25 and 2 at 3.33 Å)", "Ru1": "8 Zr (4 at 2.79 and 4 at 2.84 Å) and 6 Ru (2 at 3.25 and 4 at 3.28 Å)", "Ru2": "8 Zr (2 at 2.82 and 6 at 2.84 Å), 4 Ru (2 at 3.25 and 2 at 3.28 Å) and 2 Pd at 3.30 Å", "Pd": "8 Zr (4 at 2.84 and 4 at 2.88 Å), 2 Pd at 3.25 Å and 4 Ru at 3.30 Å"}, "lowest_mixture_of_other_formulas": [{"formula": "ZrRu", "space_group": "Pm-3m", "share_of_atoms": 0.75, "formation_energy_eV_per_atom": -0.72, "structure_is_from": "the Materials Project"}, {"formula": "ZrPd", "space_group": "Cmcm", "share_of_atoms": 0.25, "formation_energy_eV_per_atom": -0.68, "structure_is_from": "the Materials Project"}], "energy_above_that_mixture_meV_per_atom": 49}, "structure": {"cell": {"a": 3.255, "b": 4.665, "c": 9.281}, "sites": [["Zr", "1a", 0, 0, 0], ["Zr", "1c", 0, 0, 0.5], ["Zr", "2r", 0, 0.5, 0.2442], ["Ru", "1f", 0.5, 0.5, 0], ["Ru", "2s", 0.5, 0, 0.2486], ["Pd", "1h", 0.5, 0.5, 0.5]], "relaxed_in": "r²SCAN", "before_relaxation": {"source": "a calculated one from the Alexandria database", "space_group": "Pmmm", "cell": {"a": 3.26, "b": 4.697, "c": 9.354}, "sites": [["Zr", "1a", 0, 0, 0], ["Zr", "1c", 0, 0, 0.5], ["Zr", "2r", 0, 0.5, 0.2442], ["Ru", "1f", 0.5, 0.5, 0], ["Ru", "2s", 0.5, 0, 0.2488], ["Pd", "1h", 0.5, 0.5, 0.5]]}}, "notes_on_the_results": {"notes": ["The formation energy is relative to ω-Zr (lower in r²SCAN than its usual form), hcp Ru and fcc Pd (ferromagnetic in r²SCAN, unlike the real metal; the moments lower that metal by about 10 meV per Pd atom).", "No lower state came from starting with parallel or opposed spins."]}, "run_times": {"relaxation_and_ground_state": ["The learned potential PET-MAD, first guess at the structure, which DFT may not use (8 atoms): 11 s on 4 vCPUs (AMD EPYC).", "r²SCAN single point, 8 runs (8 atoms): from 9 s (216 k-points, light settings) to 19 s (616 k-points) on 4 vCPUs, summing to 1.7 min.", "r²SCAN single point, 5 runs (16 atoms, spin-polarised, light settings): from 10 s (108 k-points) to 19 s (112 k-points) on 16 vCPUs (AMD EPYC), summing to 74 s.", "r²SCAN relaxation, 2 runs (8 atoms): 7 s (252 k-points, 5 steps) and 13 s (616 k-points, 3 steps) on 16 vCPUs (AMD EPYC).", "r²SCAN single point with band energies (8 atoms, 288 k-points, bands at 269 k-points): 10 s on 16 vCPUs (AMD EPYC).", "Together these used 35 vCPU-minutes."]}}